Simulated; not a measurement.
{"property": "core-level binding energies and their shifts (XPS)", "surface": "bare TiN(100)", "species": "IMe (1,3-dimethylimidazol-2-ylidene), adsorbed whole. 1 of its C is bonded to 1 Ti of the surface.", "structure_from": "r²SCAN+rVV10 in our DFT code relaxed it, after a search with a learned potential. It's the lowest structure found in which the adsorbate stays whole, and its reactions, which may lead lower, weren't searched for. In that functional it lies at -1.58 eV from the clean slab and the free adsorbate.", "series": ["Core levels after adsorption of IMe on the metals, nitrides and oxides that meet in selective deposition, changing the surface"], "slab": "The slab was cut from the bulk crystal, with 4 atomic layers. The lowest 2 are held at the bulk's places. Here its cell has 52 Ti, 54 N, 5 C and 8 H in all, on 1.16 nm², which makes 0.86 of the added species per nm².", "definition": "A binding energy is the energy that takes one electron out of that atom's core shell, with the other electrons relaxed and the nuclei held, as in the main line of an X-ray photoelectron spectrum (XPS). It counts from the Fermi level. For a shift from a gas, the clean face's work function is added. A shift is this line less the other, so that a positive one is a higher binding energy. Its initial-state part is the change in the depth of the shell's Kohn–Sham level without a hole, and its final-state part is the rest, which is negative where the hole is better screened. Satellites, multiplets and vibrations are left out.", "method": "Plane-wave PAW DFT in VASP 6.6.1, in r²SCAN, RPBE and PBEsol, all on that one structure, with a cutoff of 450 eV, real-space projectors, Gaussian smearing of 0.15 eV, a Γ-centred 3×3 mesh, and the Coulomb kernel cut off across the vacuum. The PAW files are Ti_sv, N_GW, C and H. Each energy is the difference of two self-consistent total energies, with and without the hole (ΔSCF). The hole is spherical and has no spin, and the rest of the core is frozen. The runs have no spin. The electron goes to the Fermi level. Our own classical correction, for a charge and its mirror image with the calculated dipole, takes out the repulsion of the hole's periodic images. Charges are Bader's, from critic2, and count the hole's own. They're only a rough guide to a shift, since a hole makes its atom's basin swell, and the border between two atoms of one element moves easily. So a species' gain of Bader electrons overstates what the hole draws from the slab, most of all where its atom is bonded to the surface. A bond here is a distance within about 0.4 Å of the sum of two covalent radii.", "scale": "The calculation gives only differences, so each functional is made to match one measured line of each element, which no shift depends on: C 1s at 290.84 eV in CH4 gas (as given by Wang and Chong, 2025); N 1s at 405.52 eV in NH3 gas (as given by Jana and Herbert, 2023); Ti 2p3/2 at 453.8 eV from the Fermi level in titanium (as given by the X-Ray Data Booklet).", "known_errors": "Our lab check was on faces of metals, clean and with atoms or small molecules. r²SCAN missed 19 measured shifts of the substrate's own top atoms by 0.07 eV on average, or 20% of their mean size (RPBE by 0.06 eV and PBEsol by 0.06 eV), and by 0.1 at most, and had the right sign in 15 of the 15 of 0.2 eV or more. It missed 34 binding energies by 0.20 eV on average, or 0.05% (RPBE by 0.26 eV and PBEsol by 0.27 eV), and by 0.7 at most. In a change of those from one species or surface to another it missed by 0.29 eV, or 23% of the changes' mean size. That met our own marks. It had no case like this one, with such a species on this sort of substrate, so these values' errors may be larger. The scale of Ti is set in a metallic crystal, and carries over to other materials less well. On such scales r²SCAN's binding energies of gases were off from measurements by -0.1 to +0.1 eV for Sn, -1.2 to -0.3 eV for Ti, -1.1 to -0.3 eV for Cr, +0.3 to +0.4 eV for Fe and +0.2 to +0.9 eV for Co (at most 0.3%), and no other element was tested. A distance between such a line and another element's has that error too, and shifts between like compounds should be surer. On the molecules by which we chose the PAW files, r²SCAN's shifts differed on average from those of all-electron PySCF, whose whole core relaxes, by 0.05 eV for C (1%; 10 molecules; 0.03 eV in the final-state part alone), 0.04 eV for N (1%; 8 molecules; 0.02 eV in the final-state part alone) and 0.09 eV for Ti (3%; 3 molecules; 0.10 eV in the final-state part alone). In tests on Al, Cu or Ru, a line moved by 0.02 eV on average and 0.07 at most with the holes twice as far apart, at the same coverage (6 holes, in PBEsol); by 0.01 eV on average and 0.02 at most with a finer k-mesh (6 holes, in PBEsol); by 0.04 eV on average and 0.14 at most with a cutoff of 600 eV and exact projectors (6 holes, in r²SCAN). At the top of a tall species the holes' distance moved one by 0.11 eV. No thicker slab of a metal was tested. No shift of a surface species from a free molecule was checked against measurements, and such a one also has the error of the face's vacuum level. The lines are for this coverage, and include the field of the species in the other cells. In three PBEsol tests outside metals, a quarter of the coverage moved a line by 0.14 to 0.37 eV, or 14 to 27% of the species' change to the vacuum level. A line also depends on its structure: bonds 0.02 Å shorter moved one molecule's Hf 4f by 0.22 eV.", "substrate": {"about": "Its own lines are of a hole in a supercell of 128 atoms of the bulk crystal, at the slab's calculated lattice. The scales' crystals have lattices of their own, so even a pure metal's line can differ a little from the one that sets its scale.", "binding_energy_eV": {"Ti 2p3/2": {"r²SCAN": 454.73, "RPBE": 454.75, "PBEsol": 454.76}, "N 1s": {"r²SCAN": 397.22, "RPBE": 397.22, "PBEsol": 397.43}}, "clean_face's_work_function_eV": {"r²SCAN": 2.71, "RPBE": 2.63, "PBEsol": 2.91}, "work_function_with_the_species_in_r²SCAN_eV": 1.63}, "lines": [{"line": "C 1s", "atom": "C1", "which_is": "C in IMe, bonded to 2 N, and to Ti of the surface", "atoms_like_it_with_itself": 1, "bond_lengths_ang": {"N": [1.37, 1.37], "surface Ti": [2.31]}, "height_over_the_clean_face's_outermost_heavy_atom_ang": 2.3, "doubt": "With a hole in every cell the work function is under 2 eV, so the species probably draws too many electrons. In one such test, putting the holes twice as far apart cut those by 30%, and the line by 0.11 eV.", "binding_energy_eV": {"r²SCAN": 285.8, "RPBE": 285.68, "PBEsol": 285.9}, "shifts": [{"from": "free IMe's C bonded to 2 N", "eV": {"r²SCAN": -1.54, "RPBE": -1.65, "PBEsol": -1.38}, "initial-state_part_in_r²SCAN_eV": 1.69, "final-state_part_in_r²SCAN_eV": -3.23}], "in_r²SCAN": {"bader_charge_without_and_with_the_hole_e": [0.74, -0.23], "species'_gain_of_bader_electrons_with_the_hole": 1.01, "correction_for_the_hole's_images_already_included_eV": 0.0}}, {"line": "N 1s", "atom": "N2", "which_is": "N in IMe, bonded to 3 C", "atoms_like_it_with_itself": 2, "bond_lengths_ang": {"C": [1.37, 1.38, 1.45]}, "height_over_the_clean_face's_outermost_heavy_atom_ang": 3.2, "doubt": "With a hole in every cell the work function is under 2 eV, so the species probably draws too many electrons. In one such test, putting the holes twice as far apart cut those by 30%, and the line by 0.11 eV.", "binding_energy_eV": {"r²SCAN": 401.68, "RPBE": 401.55, "PBEsol": 401.69}, "shifts": [{"from": "the substrate's own line", "eV": {"r²SCAN": 4.46, "RPBE": 4.34, "PBEsol": 4.26}, "initial-state_part_in_r²SCAN_eV": 3.49, "final-state_part_in_r²SCAN_eV": 0.97}, {"from": "free IMe's N bonded to 3 C", "eV": {"r²SCAN": -1.42, "RPBE": -1.55, "PBEsol": -1.37}, "initial-state_part_in_r²SCAN_eV": 1.35, "final-state_part_in_r²SCAN_eV": -2.77}], "in_r²SCAN": {"bader_charge_without_and_with_the_hole_e": [-1.33, -1.23], "species'_gain_of_bader_electrons_with_the_hole": 0.88, "correction_for_the_hole's_images_already_included_eV": 0.0}}, {"line": "C 1s", "atom": "C3", "which_is": "C in IMe, bonded to 3 H and N", "atoms_like_it_with_itself": 2, "bond_lengths_ang": {"H": [1.09, 1.09, 1.09], "N": [1.45]}, "height_over_the_clean_face's_outermost_heavy_atom_ang": 2.8, "doubt": "With a hole in every cell the work function is under 2 eV, so the species probably draws too many electrons. In one such test, putting the holes twice as far apart cut those by 30%, and the line by 0.11 eV.", "binding_energy_eV": {"r²SCAN": 287.68, "RPBE": 287.49, "PBEsol": 287.46}, "shifts": [{"from": "free IMe's C bonded to 3 H and N", "eV": {"r²SCAN": -1.36, "RPBE": -1.55, "PBEsol": -1.37}, "initial-state_part_in_r²SCAN_eV": 1.06, "final-state_part_in_r²SCAN_eV": -2.42}], "in_r²SCAN": {"bader_charge_without_and_with_the_hole_e": [0.37, -0.83], "species'_gain_of_bader_electrons_with_the_hole": 0.67, "correction_for_the_hole's_images_already_included_eV": 0.0}}, {"line": "C 1s", "atom": "C4", "which_is": "C in IMe, bonded to H, C and N", "atoms_like_it_with_itself": 2, "bond_lengths_ang": {"H": [1.08], "C": [1.35], "N": [1.38]}, "height_over_the_clean_face's_outermost_heavy_atom_ang": 4.5, "doubt": "With a hole in every cell the work function is under 2 eV, so the species probably draws too many electrons. In one such test, putting the holes twice as far apart cut those by 30%, and the line by 0.11 eV. The hole draws much of an electron from the slab, although it lies over 4 Å above the surface. That state may be weak in a spectrum, whose main line would then lie higher.", "binding_energy_eV": {"r²SCAN": 286.65, "RPBE": 286.49, "PBEsol": 286.6}, "shifts": [{"from": "free IMe's C bonded to H, C and N", "eV": {"r²SCAN": -1.52, "RPBE": -1.67, "PBEsol": -1.46}, "initial-state_part_in_r²SCAN_eV": 1.16, "final-state_part_in_r²SCAN_eV": -2.68}], "in_r²SCAN": {"bader_charge_without_and_with_the_hole_e": [0.52, -0.85], "species'_gain_of_bader_electrons_with_the_hole": 0.92, "correction_for_the_hole's_images_already_included_eV": -0.01}}, {"line": "Ti 2p3/2", "atom": "Ti5", "which_is": "surface Ti bonded to 5 N, and to C of the species", "atoms_like_it_with_itself": 1, "bond_lengths_ang": {"N": [2.13, 2.13, 2.13, 2.13, 2.14], "species C": [2.31]}, "height_over_the_clean_face's_outermost_heavy_atom_ang": 0.0, "doubt": "With a hole in every cell the work function is under 2 eV, so the species probably draws too many electrons. In one such test, putting the holes twice as far apart cut those by 30%, and the line by 0.11 eV.", "binding_energy_eV": {"r²SCAN": 454.9, "RPBE": 454.88, "PBEsol": 454.88}, "shifts": [{"from": "the substrate's own line", "eV": {"r²SCAN": 0.17, "RPBE": 0.13, "PBEsol": 0.12}, "initial-state_part_in_r²SCAN_eV": 0.26, "final-state_part_in_r²SCAN_eV": -0.09}], "in_r²SCAN": {"bader_charge_without_and_with_the_hole_e": [1.87, 1.48], "correction_for_the_hole's_images_already_included_eV": 0.0}}], "agreement_of_the_functionals": {"shifts_whose_sign_they_agree_on": 6, "shifts_whose_sign_they_disagree_on": 0, "their_mean_span": "0.18 eV, or 10% of the shifts' mean size"}, "clean_face's_top_atoms'_binding_energies_in_r²SCAN_eV": ["N bonded to 5 Ti, 0.0 Å deep: 396.83", "Ti bonded to 5 N, 0.2 Å deep: 454.80", "N bonded to 6 Ti, 2.2 Å deep: 397.44", "Ti bonded to 6 N, 2.2 Å deep: 454.55"], "structure": {"about": "In Å, with z along the outward normal. The atoms with lines are numbered, and the rest of the species and the slab's nearest atoms follow.", "cell_ang": [[10.77, 0.0, 0.0], [0.0, 10.77, 0.0], [0.0, 0.0, 22.0]], "atoms": ["C1 0.00 0.00 0.00", "N2 0.57 0.90 0.85", "C3 1.37 2.05 0.46", "C4 -0.45 -0.51 2.18", "Ti5 0.02 -0.02 -2.31", "C -1.37 -2.04 0.47", "N -0.62 -0.87 0.86", "C 0.30 0.61 2.17", "H -1.69 -2.57 1.36", "H -2.26 -1.75 -0.10", "H -0.74 -2.71 -0.13", "H -0.87 -1.08 2.99", "H 0.67 1.22 2.98", "H 0.76 2.76 -0.11", "H 1.74 2.54 1.35", "H 2.22 1.71 -0.14", "N -0.41 2.07 -2.33", "N 0.44 -2.10 -2.32", "N 2.10 0.40 -2.33", "N -2.07 -0.43 -2.33", "N 0.01 -0.02 -4.45", "Ti 1.67 2.47 -2.47", "Ti -1.64 -2.50 -2.47", "N 1.26 -6.23 -2.31", "N -3.72 -2.91 -2.31", "N 3.75 2.88 -2.31", "N -1.23 6.20 -2.31", "Ti -2.03 -0.43 -4.46", "Ti -0.39 2.03 -4.46", "Ti 0.42 -2.06 -4.46", "Ti 2.06 0.40 -4.46", "Ti -2.48 1.65 -2.46", "Ti 2.51 -1.68 -2.46", "Ti -0.82 4.13 -2.48", "Ti -4.14 -0.84 -2.48", "Ti 4.16 0.81 -2.48", "Ti 0.85 -4.16 -2.48"]}, "run_times": ["the ground state of a slab in VASP, in PBEsol and then RPBE and then r²SCAN (119 atoms): 2,921 s on 16 vCPUs (AMD EPYC).", "a core hole of a slab in VASP, in PBEsol and then RPBE and then r²SCAN, 5 runs (119 atoms): 2,579 to 4,697 s each on 16 vCPUs (AMD EPYC, Intel Xeon)."]}